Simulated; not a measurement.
{"material": "β-Al₀.₇₅Ga₁.₂₅O₃/β-Ga₂O₃ on β-Al₀.₅Ga₁.₅O₃(001)", "family": "junctions of β-Ga₂O₃'s alloys", "design": {"substrate": "beta-Al0.5Ga1.5O3", "face": "001", "first": "beta-Al0.75Ga1.25O3", "second": "beta-Ga2O3"}, "junction": "β-Al₀.₇₅Ga₁.₂₅O₃/β-Ga₂O₃ on β-Al₀.₅Ga₁.₅O₃(001)", "structure": "β-gallia", "substrate": "β-Al₀.₅Ga₁.₅O₃", "face": "(001)", "method": {"program": "dft", "version": "0.2.0 for most permittivities and relaxations of superlattices", "settings": "PAW at 520 eV. Each layer is relaxed in r²SCAN as a strained bulk crystal. Its band edges are those of a dielectric-dependent hybrid, which is PBE0 with its share of exact exchange set once to the inverse of the layer's electronic permittivity in r²SCAN. r²SCAN adds the shifts from a finer k-mesh and from spin–orbit coupling. The potentials at the atoms of an r²SCAN superlattice line up the two layers, whose middles are held while the interfaces relax, and the barriers are the mean of its two interfaces'."}, "check_against_measurements": {"summary": "The barrier for electrons was compared with 10 measured junctions of β-(Al,Ga)₂O₃ on β-Ga₂O₃ (Bhuiyan et al., 2020, 2021 and 2023; Wakabayashi et al., 2018), each a valence offset from photoemission plus measured gaps, with up to 52% Al, which was rounded to eighths. Its mean error was 0.07 eV in a value and 0.12 eV in a change between two junctions, but nine of the ten come from one laboratory and are uncertain by 0.15 to 0.2 eV, and four are on (100), which isn't offered here since its calculated value depends by up to 0.2 eV on where the alloy's cell is cut. The barrier for holes, on which the type of alignment rests, failed its check, and the face's effect, alloys with In or more Al, other substrates and the gaps are unchecked.", "properties": {"barrier for electrons": {"bar": "met", "least_change_taken_as_resolved": "0.2 eV"}}, "failed": {"barrier for holes": "an error in a change of 0.133 eV, against a bar of 0.06 and 0.125 for predicting no change"}}, "warnings": "An alloy is one small ordered cell, the interfaces are undoped, and the atoms don't vibrate. Whether a layer could be grown, or would relax its strain, separate or take another structure, is untested.", "definitions": "The barrier for electrons is the second layer's conduction edge less the first's, and that for holes is the first's valence edge less the second's. Of the four methods, the last is the result, and the only one that the check against measurements speaks of. The substrate only sets the lattice in the plane. Strain is positive under tension, against a lattice that in an alloy is interpolated linearly between calculated ones.", "barriers_from_the_first_layer_into_the_second_eV": {"r²SCAN": {"electrons": -0.605, "holes": 0.123}, "HSE06": {"electrons": -0.573, "holes": 0.107}, "dielectric-dependent hybrid": {"electrons": -0.666, "holes": -0.052}, "that hybrid with spin–orbit coupling": {"electrons": -0.666, "holes": -0.052}}, "calculated_alignment": "between straddling and staggered, as one barrier is under 0.1 eV", "layers": [{"material": "β-Al₀.₇₅Ga₁.₂₅O₃", "is_an_ordered_model_of_an_alloy": true, "strains_along_the_cell_vectors_in_the_plane_percent": [0.46, 0.53], "principal_strains_in_the_plane_percent": [0.46, 0.53], "strain_along_the_growth_percent": -0.39, "mean_bonds_A": {"Al–O": 1.941, "Ga–O": 1.992, "Ga–O in tetrahedra": 1.846}, "electronic_permittivity_r2scan": 3.45, "share_of_exact_exchange": 0.289, "orbitals_of_the_edges_r2scan": {"valence": {"O 2p": 0.98, "Ga 4p": 0.008}, "conduction": {"O 2s": 0.308, "O 2p": 0.051, "Al 3s": 0.133, "Ga 4s": 0.497, "Ga 4p": 0.009}}, "gap_eV": {"r²SCAN": 3.602, "HSE06": 4.733, "dielectric-dependent hybrid": 5.868, "that hybrid with spin–orbit coupling": 5.868}, "structure_before_relaxing_A": {"symbols": ["O", "O", "O", "O", "O", "O", "O", "O", "O", "O", "O", "O", "Al", "Al", "Al", "Ga", "Ga", "Ga", "Ga", "Ga"], "cell": [[12.142, 0.0, 0.0], [0.0, 3.007, 0.0], [-1.374317, 0.0, 5.553356]], "positions": [[1.852255, 0.0, 0.610869], [7.923255, 1.5035, 0.610869], [5.669233, 0.0, 1.427213], [11.740233, 1.5035, 1.427213], [9.440858, 0.0, 2.426817], [3.369858, 1.5035, 2.426817], [1.326826, 0.0, 3.12654], [7.397826, 1.5035, 3.12654], [5.098451, 0.0, 4.126144], [-0.972549, 1.5035, 4.126144], [8.915428, 0.0, 4.942487], [2.844428, 1.5035, 4.942487], [7.582185, 0.0, 1.743754], [1.511185, 1.5035, 1.743754], [3.185499, 0.0, 3.809603], [9.256499, 1.5035, 3.809603], [10.767485, 0.0, 1.138438], [4.696485, 1.5035, 1.138438], [0.000198, 0.0, 4.414918], [6.071198, 1.5035, 4.414918]]}, "structure_after_relaxing_A": {"symbols": ["O", "O", "O", "O", "O", "O", "O", "O", "O", "O", "O", "O", "Al", "Al", "Al", "Ga", "Ga", "Ga", "Ga", "Ga"], "cell": [[12.142, 0.0, 0.0], [0.0, 3.007, 0.0], [-1.412011, 0.0, 5.548099]], "positions": [[1.831925, 0.0, 0.666479], [7.848498, 1.5035, 0.6295], [5.698442, 0.0, 1.426345], [11.814676, 1.5035, 1.457883], [9.376279, 0.0, 2.38338], [3.325556, 1.5035, 2.425727], [1.358662, 0.0, 3.124], [7.354118, 1.5035, 3.086882], [4.99525, 0.0, 4.095665], [-0.993959, 1.5035, 4.121655], [8.884372, 0.0, 4.957716], [2.838871, 1.5035, 4.893411], [7.539575, 0.0, 1.734055], [1.515917, 1.5035, 1.772174], [3.167516, 0.0, 3.784011], [9.234691, 1.5035, 3.797207], [10.79502, 0.0, 1.169947], [4.683179, 1.5035, 1.129076], [0.017679, 0.0, 4.430088], [6.013619, 1.5035, 4.395783]]}}, {"material": "β-Ga₂O₃", "is_an_ordered_model_of_an_alloy": false, "strains_along_the_cell_vectors_in_the_plane_percent": [-0.91, -1.05], "principal_strains_in_the_plane_percent": [-1.05, -0.91], "strain_along_the_growth_percent": 0.63, "mean_bonds_A": {"Ga–O": 1.989, "Ga–O in tetrahedra": 1.839}, "electronic_permittivity_r2scan": 3.76, "share_of_exact_exchange": 0.266, "orbitals_of_the_edges_r2scan": {"valence": {"O 2p": 0.986, "Ga 3d": 0.007}, "conduction": {"O 2s": 0.321, "O 2p": 0.009, "Ga 4s": 0.654, "Ga 4p": 0.015}}, "gap_eV": {"r²SCAN": 3.12, "HSE06": 4.268, "dielectric-dependent hybrid": 5.15, "that hybrid with spin–orbit coupling": 5.15}, "structure_before_relaxing_A": {"symbols": ["O", "O", "O", "O", "O", "O", "O", "O", "O", "O", "O", "O", "Ga", "Ga", "Ga", "Ga", "Ga", "Ga", "Ga", "Ga"], "cell": [[12.142, 0.0, 0.0], [0.0, 3.007, 0.0], [-1.394873, 0.0, 5.67463]], "positions": [[1.849994, 0.0, 0.624209], [7.920994, 1.5035, 0.624209], [5.66395, 0.0, 1.45838], [11.73495, 1.5035, 1.45838], [9.431875, 0.0, 2.479813], [3.360875, 1.5035, 2.479813], [1.315253, 0.0, 3.194816], [7.386253, 1.5035, 3.194816], [5.083177, 0.0, 4.21625], [-0.987823, 1.5035, 4.21625], [8.897133, 0.0, 5.05042], [2.826133, 1.5035, 5.05042], [7.57573, 0.0, 1.781834], [1.50473, 1.5035, 1.781834], [3.171397, 0.0, 3.892796], [9.242397, 1.5035, 3.892796], [10.763271, 0.0, 1.163299], [4.692271, 1.5035, 1.163299], [-0.016144, 0.0, 4.51133], [6.054856, 1.5035, 4.51133]]}, "structure_after_relaxing_A": {"symbols": ["O", "O", "O", "O", "O", "O", "O", "O", "O", "O", "O", "O", "Ga", "Ga", "Ga", "Ga", "Ga", "Ga", "Ga", "Ga"], "cell": [[12.142, 0.0, 0.0], [0.0, 3.007, 0.0], [-1.383203, 0.0, 5.676808]], "positions": [[1.869191, 0.0, 0.626473], [7.940191, 1.5035, 0.626473], [5.665795, -0.0, 1.442296], [11.736795, 1.5035, 1.442296], [9.440105, 0.0, 2.485892], [3.369105, 1.5035, 2.485892], [1.318692, -0.0, 3.190916], [7.389692, 1.5035, 3.190916], [5.093002, 0.0, 4.234512], [-0.977998, 1.5035, 4.234512], [8.889607, -0.0, 5.050335], [2.818607, 1.5035, 5.050335], [7.559335, -0.0, 1.791732], [1.488335, 1.5035, 1.791732], [3.199462, -0.0, 3.885076], [9.270462, 1.5035, 3.885076], [10.735177, -0.0, 1.147103], [4.664177, 1.5035, 1.147103], [0.023621, 0.0, 4.529705], [6.094621, 1.5035, 4.529705]]}}], "superlattice": {"thicknesses_A": {"β-Al₀.₇₅Ga₁.₂₅O₃": 13.9, "β-Ga₂O₃": 14.2}, "atoms_held": [1, 4, 7, 10, 13, 16, 19, 21, 23, 25, 26, 28, 31, 34, 37, 39, 41, 44, 46, 48, 51, 53, 54, 56, 58, 60, 63, 66, 69, 72, 75, 78, 80, 82, 85, 88, 91, 93, 95, 98], "structure_before_relaxing_A": {"symbols": ["O", "O", "O", "O", "O", "O", "O", "O", "O", "O", "O", "O", "O", "O", "O", "O", "O", "O", "O", "O", "O", "O", "O", "O", "O", "O", "O", "O", "O", "O", "Al", "Al", "Al", "Al", "Al", "Al", "Al", "Al", "Ga", "Ga", "Ga", "Ga", "Ga", "Ga", "Ga", "Ga", "Ga", "Ga", "Ga", "Ga", "O", "O", "O", "O", "O", "O", "O", "O", "O", "O", "O", "O", "O", "O", "O", "O", "O", "O", "O", "O", "O", "O", "O", "O", "O", "O", "O", "O", "O", "O", "Ga", "Ga", "Ga", "Ga", "Ga", "Ga", "Ga", "Ga", "Ga", "Ga", "Ga", "Ga", "Ga", "Ga", "Ga", "Ga", "Ga", "Ga", "Ga", "Ga"], "cell": [[12.142, 0.0, 0.0], [0.0, 3.007, 0.0], [5.153965, 0.0, 28.062268]], "positions": [[1.831925, 0.0, 0.666479], [12.561914, 0.0, 6.214578], [11.149903, 0.0, 11.762677], [7.848498, 1.5035, 0.6295], [6.436487, 1.5035, 6.177599], [5.024476, 1.5035, 11.725698], [5.698442, 0.0, 1.426345], [4.286431, 0.0, 6.974444], [2.87442, 0.0, 12.522543], [11.814676, 1.5035, 1.457883], [10.402665, 1.5035, 7.005982], [8.990654, 1.5035, 12.554081], [9.376279, 0.0, 2.38338], [7.964268, 0.0, 7.931479], [6.552257, 0.0, 13.479578], [3.325556, 1.5035, 2.425727], [1.913545, 1.5035, 7.973826], [12.643534, 1.5035, 13.521925], [1.358662, 0.0, 3.124], [12.088651, 0.0, 8.672099], [7.354118, 1.5035, 3.086882], [5.942107, 1.5035, 8.634981], [4.99525, 0.0, 4.095665], [3.583239, 0.0, 9.643764], [11.148041, 1.5035, 4.121655], [9.73603, 1.5035, 9.669754], [8.884372, 0.0, 4.957716], [7.472361, 0.0, 10.505815], [2.838871, 1.5035, 4.893411], [13.56886, 1.5035, 10.44151], [7.539575, 0.0, 1.734055], [6.127564, 0.0, 7.282154], [4.715553, 0.0, 12.830253], [1.515917, 1.5035, 1.772174], [12.245906, 1.5035, 7.320273], [10.833895, 1.5035, 12.868372], [3.167516, 0.0, 3.784011], [1.755505, 0.0, 9.33211], [9.234691, 1.5035, 3.797207], [7.82268, 1.5035, 9.345306], [10.79502, 0.0, 1.169947], [9.383009, 0.0, 6.718046], [7.970998, 0.0, 12.266145], [4.683179, 1.5035, 1.129076], [3.271168, 1.5035, 6.677175], [14.001157, 1.5035, 12.225274], [12.159679, 0.0, 4.430088], [10.747668, 0.0, 9.978187], [6.013619, 1.5035, 4.395783], [4.601608, 1.5035, 9.943882], [9.789562, 0.0, 17.335125], [8.406359, 0.0, 23.011932], [3.718562, 1.5035, 17.335125], [14.477359, 1.5035, 23.011932], [13.586166, 0.0, 18.150948], [12.202963, 0.0, 23.827756], [7.515166, 1.5035, 18.150948], [6.131963, 1.5035, 23.827756], [5.218476, 0.0, 19.194544], [15.977273, 0.0, 24.871352], [11.289476, 1.5035, 19.194544], [9.906273, 1.5035, 24.871352], [10.622266, 0.0, 14.22276], [9.239063, 0.0, 19.899568], [7.85586, 0.0, 25.576375], [4.551266, 1.5035, 14.22276], [15.310063, 1.5035, 19.899568], [13.92686, 1.5035, 25.576375], [14.396576, 0.0, 15.266355], [13.013373, 0.0, 20.943163], [11.63017, 0.0, 26.619972], [8.325576, 1.5035, 15.266355], [6.942373, 1.5035, 20.943163], [5.55917, 1.5035, 26.619972], [6.051181, 0.0, 16.082179], [4.667978, 0.0, 21.758987], [15.426775, 0.0, 27.435794], [12.122181, 1.5035, 16.082179], [10.738978, 1.5035, 21.758987], [9.355775, 1.5035, 27.435794], [15.479706, 0.0, 18.500384], [14.096503, 0.0, 24.177192], [9.408706, 1.5035, 18.500384], [8.025503, 1.5035, 24.177192], [12.503036, 0.0, 14.916919], [11.119833, 0.0, 20.593728], [9.73663, 0.0, 26.270536], [6.432036, 1.5035, 14.916919], [5.048833, 1.5035, 20.593728], [15.80763, 1.5035, 26.270536], [6.513548, 0.0, 17.855755], [5.130345, 0.0, 23.532562], [12.584548, 1.5035, 17.855755], [11.201345, 1.5035, 23.532562], [9.327195, 0.0, 15.561548], [7.943992, 0.0, 21.238356], [6.560789, 0.0, 26.915165], [3.256195, 1.5035, 15.561548], [14.014992, 1.5035, 21.238356], [12.631789, 1.5035, 26.915165]]}, "structure_after_relaxing_A": {"symbols": ["O", "O", "O", "O", "O", "O", "O", "O", "O", "O", "O", "O", "O", "O", "O", "O", "O", "O", "O", "O", "O", "O", "O", "O", "O", "O", "O", "O", "O", "O", "Al", "Al", "Al", "Al", "Al", "Al", "Al", "Al", "Ga", "Ga", "Ga", "Ga", "Ga", "Ga", "Ga", "Ga", "Ga", "Ga", "Ga", "Ga", "O", "O", "O", "O", "O", "O", "O", "O", "O", "O", "O", "O", "O", "O", "O", "O", "O", "O", "O", "O", "O", "O", "O", "O", "O", "O", "O", "O", "O", "O", "Ga", "Ga", "Ga", "Ga", "Ga", "Ga", "Ga", "Ga", "Ga", "Ga", "Ga", "Ga", "Ga", "Ga", "Ga", "Ga", "Ga", "Ga", "Ga", "Ga"], "cell": [[12.142, 0.0, 0.0], [0.0, 3.007, 0.0], [5.153965, 0.0, 28.062268]], "positions": [[1.814963, 0.0, 0.655642], [12.561914, 0.0, 6.214578], [11.137447, -0.0, 11.76456], [7.868165, 1.5035, 0.64009], [6.436487, 1.5035, 6.177599], [5.025456, 1.5035, 11.734392], [5.70824, 0.0, 1.419322], [4.286431, 0.0, 6.974444], [2.879905, 0.0, 12.54584], [11.802508, 1.5035, 1.446636], [10.402665, 1.5035, 7.005982], [8.97435, 1.5035, 12.558176], [9.381406, 0.0, 2.383859], [7.964268, 0.0, 7.931479], [6.558663, 0.0, 13.499584], [3.32108, 1.5035, 2.424772], [1.913545, 1.5035, 7.973826], [12.641889, 1.5035, 13.504786], [1.354768, 0.0, 3.119138], [12.088651, 0.0, 8.672099], [7.355398, 1.5035, 3.089045], [5.942107, 1.5035, 8.634981], [4.994412, -0.0, 4.090117], [3.583239, 0.0, 9.643764], [11.149627, 1.5035, 4.12441], [9.73603, 1.5035, 9.669754], [8.884372, 0.0, 4.957716], [7.466908, -0.0, 10.506053], [2.838871, 1.5035, 4.893411], [13.574926, 1.5035, 10.445038], [7.549055, 0.0, 1.739841], [6.127564, 0.0, 7.282154], [4.723818, 0.0, 12.845997], [1.505777, 1.5035, 1.759869], [12.245906, 1.5035, 7.320273], [10.815812, 1.5035, 12.870498], [3.162321, -0.0, 3.781408], [1.755505, 0.0, 9.33211], [9.240192, 1.5035, 3.795817], [7.82268, 1.5035, 9.345306], [10.784737, -0.0, 1.144873], [9.383009, 0.0, 6.718046], [7.96118, 0.0, 12.268558], [4.688207, 1.5035, 1.143869], [3.271168, 1.5035, 6.677175], [14.013877, 1.5035, 12.227146], [12.159679, 0.0, 4.430088], [10.746593, 0.0, 9.978889], [6.013619, 1.5035, 4.395783], [4.603977, 1.5035, 9.948455], [9.787151, -0.0, 17.330988], [8.406359, 0.0, 23.011932], [3.719202, 1.5035, 17.33101], [14.477359, 1.5035, 23.011932], [13.586166, 0.0, 18.150948], [12.205058, -0.0, 23.822768], [7.515166, 1.5035, 18.150948], [6.132507, 1.5035, 23.823534], [5.218476, 0.0, 19.194544], [15.978099, -0.0, 24.871119], [11.289476, 1.5035, 19.194544], [9.903651, 1.5035, 24.867994], [10.625752, 0.0, 14.209981], [9.239063, 0.0, 19.899568], [7.855862, 0.0, 25.581413], [4.549109, 1.5035, 14.196298], [15.310063, 1.5035, 19.899568], [13.931207, 1.5035, 25.583978], [14.394601, -0.0, 15.272237], [13.013373, 0.0, 20.943163], [11.628764, -0.0, 26.598693], [8.315685, 1.5035, 15.266701], [6.942373, 1.5035, 20.943163], [5.567283, 1.5035, 26.614481], [6.042073, 0.0, 16.081778], [4.667978, 0.0, 21.758987], [15.446071, -0.0, 27.442628], [12.119953, 1.5035, 16.083013], [10.738978, 1.5035, 21.758987], [9.354749, 1.5035, 27.43777], [15.479706, 0.0, 18.500384], [14.096671, -0.0, 24.180273], [9.408706, 1.5035, 18.500384], [8.023777, 1.5035, 24.179356], [12.502371, 0.0, 14.921713], [11.119833, 0.0, 20.593728], [9.736543, 0.0, 26.267768], [6.416761, 1.5035, 14.918251], [5.048833, 1.5035, 20.593728], [15.815711, 1.5035, 26.27046], [6.513197, 0.0, 17.856759], [5.130345, 0.0, 23.532562], [12.585819, 1.5035, 17.85761], [11.201345, 1.5035, 23.532562], [9.330526, -0.0, 15.55595], [7.943992, 0.0, 21.238356], [6.566071, -0.0, 26.929474], [3.264726, 1.5035, 15.553389], [14.014992, 1.5035, 21.238356], [12.625632, 1.5035, 26.91691]]}}, "run_times": ["r²SCAN relaxation of a strained layer in the DFT code, 2 runs (20 atoms): 13 to 29 s each on 16 vCPUs (AMD EPYC).", "r²SCAN bands and permittivity of a strained layer in the DFT code, 2 runs (20 atoms): 65 to 75 s each on 16 vCPUs (AMD EPYC).", "r²SCAN, HSE06, dielectric-dependent hybrid and spin–orbit levels of a strained layer in the DFT code, 2 runs (20 atoms): 119 to 167 s each on 16 vCPUs (AMD EPYC, Intel Xeon).", "r²SCAN relaxation of the superlattice (100 atoms): 100 s on 16 vCPUs (Intel Xeon)."]}